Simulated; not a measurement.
{"formula": "C11H16N6O6", "space_group": "P-1", "property": "Bader charges", "method": {"name": "r²SCAN+rVV10, with Bader's analysis of the density", "program": "our DFT code", "known_error": "In our tests on over 100 crystals, our DFT code's and VASP's mean charges of an element differed by 0.01 e in the median, and by about 0.3 e at most, in perchlorates, where our DFT code's match a calculation with all the electrons."}, "notes": ["Sites are numbered by element in the order of the structure's list, and are given only where an element's atoms differ by 0.05 e or more.", "A Bader charge is not an oxidation state: in a salt it's usually smaller, and in an alloy it also counts how the atoms share the space.", "Our own script averages the atoms' charges, and gives any maximum of the density on a bond between two like atoms of a non-metal or metalloid to those atoms.", "The remaining notes are on the crystal's structure and ground state.", "In a crystal of molecules, the gap in r²SCAN+rVV10 was typically 35 to 45% narrower than by G₀W₀ in our tests."], "structure": {"cell": {"a": 6.714, "b": 8.905, "c": 12.134, "alpha": 94.92, "beta": 105.34, "gamma": 95.62}, "sites": [["C", "2i", 0.0728, 0.0148, 0.2617], ["C", "2i", 0.0884, 0.0932, 0.17], ["C", "2i", 0.1066, 0.0932, 0.3702], ["C", "2i", 0.1411, 0.2508, 0.1867], ["C", "2i", 0.1588, 0.251, 0.3882], ["C", "2i", 0.1615, 0.329, 0.0862], ["C", "2i", 0.1784, 0.3295, 0.2962], ["C", "2i", 0.1903, 0.332, 0.5059], ["C", "2i", 0.2744, 0.5444, 0.83], ["C", "2i", 0.3765, 0.7763, 0.7678], ["C", "2i", 0.3777, 0.7625, 0.9549], ["H", "2i", 0.0349, 0.8924, 0.2482], ["H", "2i", 0.0627, 0.0327, 0.0853], ["H", "2i", 0.0936, 0.0331, 0.4423], ["H", "2i", 0.1273, 0.7473, 0.4307], ["H", "2i", 0.1724, 0.3412, 0.8687], ["H", "2i", 0.18, 0.3476, 0.7223], ["H", "2i", 0.2213, 0.4515, 0.3089], ["H", "2i", 0.2502, 0.5214, 0.0396], ["H", "2i", 0.2781, 0.6261, 0.4573], ["H", "2i", 0.2929, 0.5656, 0.6634], ["H", "2i", 0.3672, 0.801, 0.6], ["H", "2i", 0.399, 0.7759, 0.1274], ["H", "2i", 0.3761, 0.1942, 0.6634], ["H", "2i", 0.3991, 0.7978, 0.3461], ["H", "2i", 0.4523, 0.9661, 0.698], ["H", "2i", 0.4736, 0.9442, 0.0791], ["O", "2i", 0.1207, 0.2605, 0.9892], ["O", "2i", 0.1393, 0.2549, 0.5803], ["O", "2i", 0.2297, 0.4754, 0.111], ["O", "2i", 0.2648, 0.4698, 0.5278], ["O", "2i", 0.2741, 0.7331, 0.4433], ["O", "2i", 0.4875, 0.8323, 0.2979], ["N", "2i", 0.2045, 0.3988, 0.8045], ["N", "2i", 0.3045, 0.6125, 0.9361], ["N", "2i", 0.3134, 0.6232, 0.7449], ["N", "2i", 0.4013, 0.8517, 0.6827], ["N", "2i", 0.4134, 0.8318, 0.0601], ["N", "2i", 0.4138, 0.8467, 0.8735]], "relaxed_in": "r²SCAN+rVV10", "starting_structure": "a measured one from the Crystallography Open Database"}, "values": {"mean_charges_e": {"C": 0.77, "H": 0.44, "O": -1.26, "N": -1.34}, "charges_of_unlike_sites_e": {"C1": 0.0, "C2": -0.02, "C3": -0.03, "C4": -0.02, "C5": -0.02, "C6": 1.66, "C7": -0.03, "C8": 1.7, "C9": 1.78, "C10": 1.77, "C11": 1.73, "H1": 0.06, "H2": 0.1, "H3": 0.08, "H4": 0.62, "H5": 0.53, "H6": 0.52, "H7": 0.09, "H8": 0.64, "H9": 0.64, "H10": 0.54, "H11": 0.51, "H12": 0.5, "H13": 0.61, "H14": 0.64, "H15": 0.53, "H16": 0.51, "O1": -1.25, "O2": -1.29, "O3": -1.23, "O4": -1.28, "O5": -1.26, "O6": -1.26, "N1": -1.36, "N2": -1.33, "N3": -1.37, "N4": -1.36, "N5": -1.33, "N6": -1.31}, "mean_basin_volumes_Å3": {"C": 7.9, "H": 3.2, "O": 17.9, "N": 15.6}}, "ground_state": {"method": "r²SCAN+rVV10", "program": "our DFT code", "energy_above_hull_meV_per_atom": 101, "magnetic_order": "none"}, "notes_on_the_results": {"notes": ["The remaining notes are on the crystal's structure and ground state.", "Its volume ends 9% smaller than in the measured structure from which it began. The calculation leaves out thermal and zero-point expansion."]}, "run_times": {"this_property": ["Our DFT code, r²SCAN+rVV10 single point with Bader charges (78 atoms, 72 k-points): 63 s on 16 vCPUs (Intel Xeon)."]}}